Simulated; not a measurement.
{"formula": "AuSb2As", "space_group": "R-3m", "property": "relaxed structure and formation energy", "method": {"name": "r²SCAN", "program": "dft", "known_error": "On compounds other than oxides and halides in our tests, it missed measured formation enthalpies by 0.06 eV per atom and volumes by 1.6% on average. Its competing phases and elements may have used any of our builds. Put on one zero, their energies agreed within 0.13 meV per atom in nine of ten, but about one magnetic run in fifty ended in another state."}, "notes": ["A learned potential took the relaxation's first steps, and DFT finished it. No distortion of lower symmetry was looked for, except any that an order of spins or orbitals brings, so the crystal may be unstable against one.", "The values with spin–orbit coupling rest on a further run, with no atom moved. All the others leave it out.", "The hull is built from a list of measured and predicted phases of these elements, in the same method. Most of those were relaxed by a learned potential and then loosely by DFT, which in a few left the potential's cell as it was.", "In our tests the cohesive energies of 22 transition metals missed by 0.4 eV per atom on average, and a compound carries its elements' errors in proportion.", "The states at the Fermi level are averaged over about 0.1 eV.", "The formation energy is relative to fcc Au, rhombohedral Sb and black As (not its usual form)."], "structure": {"cell": {"a": 4.019, "c": 20.242}, "sites": [["Au", "3a", 0, 0, 0], ["Sb", "6c", 0, 0, 0.2523], ["As", "3b", 0, 0, 0.5]], "relaxed_in": "r²SCAN", "before_relaxation": {"source": "a calculated one from the Alexandria database", "space_group": "R-3m", "cell": {"a": 4.019, "c": 20.767}, "sites": [["Au", "3a", 0, 0, 0], ["Sb", "6c", 0, 0, 0.2516], ["As", "3b", 0, 0, 0.5]]}}, "values": {"formation_energy_eV_per_atom": 0.016, "energy_above_hull_meV_per_atom": 60, "cohesive_energy_eV_per_atom": 2.83, "band_gap_eV": 0.0, "states_at_fermi_level_per_eV_per_atom": 0.43, "unenhanced_sommerfeld_coefficient_mJ_per_K2_per_mol_of_atoms": 1.0, "density_g_per_cm3": 9.07, "volume_Å3_per_atom": 23.6, "magnetic_order": "none", "formation_energy_with_spin_orbit_eV_per_atom": 0.014, "band_gap_with_spin_orbit_eV": 0.0, "states_at_fermi_level_with_spin_orbit_per_eV_per_atom": 0.43, "dimensions_of_bonding": 3, "is_polar": false, "nearest_neighbours_Å": {"Au–Sb": 2.84, "Sb–As": 2.9}, "neighbours": {"Au": "6 Sb at 2.84 Å [octahedron]", "Sb": "3 Au at 2.84 Å and 3 As at 2.90 Å", "As": "6 Sb at 2.90 Å [AsSb₆ octahedron]"}, "lowest_mixture_of_other_formulas": [{"formula": "AuSb2", "space_group": "Pa-3", "share_of_atoms": 0.75, "formation_energy_eV_per_atom": -0.059, "structure_is_from": "the Materials Project"}, {"formula": "As", "share_of_atoms": 0.25}], "energy_above_that_mixture_meV_per_atom": 60}, "notes_on_the_results": {"notes": ["Through its 3 As, Sb shares edges with 3 Sb, and corners with 9 Sb (Sb–As–Sb 88 to 180°). That count leaves out Au.", "Another structure of this formula, one from Alexandria in space group Pmm2, lies 19 meV per atom below the crystal. That structure has a formation energy of −0.003 eV per atom and 24.0 Å³ per atom, and is listed with 4 atoms in its primitive cell. On its own mesh of k-points, that structure's gap is zero in r²SCAN.", "No moments survive from a start with parallel spins."]}, "run_times": {"relaxation_and_ground_state": ["The learned potential PET-MAD, first guess at the structure, which DFT may not use (4 atoms): 12 s on 4 vCPUs (AMD EPYC).", "r²SCAN single point, 3 runs (4 atoms): from 7 s (108 k-points, spin-polarised) to 10 s (392 k-points, spin-polarised, light settings) on 4 vCPUs (Intel Xeon), summing to 24 s.", "r²SCAN relaxation (4 atoms, 500 k-points, 5 steps): 11 s on 4 vCPUs (Intel Xeon).", "r²SCAN relaxation (4 atoms, 2,704 k-points, 6 steps): 23 s on 16 vCPUs (Intel Xeon).", "r²SCAN single point with band energies (4 atoms, 500 k-points, bands at 213 k-points): 14 s on 4 vCPUs (Intel Xeon).", "r²SCAN single point with density of states (4 atoms, 1,372 k-points): 18 s on 4 vCPUs (Intel Xeon).", "r²SCAN+SOC single point with density of states (4 atoms, 1,372 k-points): 12 s on 16 vCPUs (AMD EPYC).", "Together these used 15 vCPU-minutes."]}}